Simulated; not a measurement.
{"formula": "K5TlBr6", "space_group": "C2/m", "property": "electric field gradients and quadrupole couplings", "method": {"name": "r²SCAN+rVV10", "program": "dft", "known_error": "In our tests on 74 crystals, 83 quadrupole couplings of various elements lay typically 10% from the measured ones, and within 25% four times in five, though small ones can be far off."}, "notes": ["The gradients are for atoms at rest. Vzz is the tensor's principal value of largest size. A coupling is the size of eQVzz/h, for the isotope's tabulated quadrupole moment Q (Stone, IAEA, INDC(NDS)-0833, 2021). A site's number counts its element's sites in the structure's order.", "Spin–orbit coupling is left out, which can move the gradients at and beside Tl. In our tests it moved some heavy elements' by next to nothing, and Bi's in Bi₂Se₃ by over half.", "We haven't compared a gradient at Tl with measurement, so the known error doesn't cover it.", "The remaining notes are on the crystal's structure and ground state.", "Without spin–orbit coupling, the gap in r²SCAN+rVV10 of a halide of Tl or Pb is typically about 10% too narrow.", "With spin–orbit coupling a gap in r²SCAN+rVV10 is usually too narrow, so it needn't be nearer the real one than the gap without."], "caution": "Some of these results are doubtful; see the notes after them.", "values": {"sites": {"K1": {"Vzz_1e21_V_per_m2": -0.151, "asymmetry": 0.94, "isotope": "39K", "quadrupole_coupling_size_MHz": 0.221, "highest_NQR_line_MHz": 0.126}, "K2": {"Vzz_1e21_V_per_m2": 0.093, "asymmetry": 0.5, "isotope": "39K", "quadrupole_coupling_size_MHz": 0.136, "highest_NQR_line_MHz": 0.071}, "K3": {"Vzz_1e21_V_per_m2": -0.052, "asymmetry": 0.24, "isotope": "39K", "quadrupole_coupling_size_MHz": 0.076, "highest_NQR_line_MHz": 0.039}, "Tl": {"Vzz_1e21_V_per_m2": 0.106, "asymmetry": 0.47}, "Br1": {"Vzz_1e21_V_per_m2": 2.21, "asymmetry": 0.13, "Vzz_axis": "along its bonds to K and Tl", "isotope": "79Br", "quadrupole_coupling_size_MHz": 16.5, "highest_NQR_line_MHz": 8.28}, "Br2": {"Vzz_1e21_V_per_m2": 2.25, "asymmetry": 0.07, "Vzz_axis": "along its bonds to K and Tl", "isotope": "79Br", "quadrupole_coupling_size_MHz": 16.8, "highest_NQR_line_MHz": 8.42}}}, "structure": {"cell": {"a": 8.028, "b": 13.898, "c": 8.022, "beta": 109.48}, "sites": [["K", "2a", 0, 0, 0], ["K", "4g", 0, 0.3353, 0], ["K", "4h", 0, 0.1671, 0.5], ["Tl", "2d", 0, 0.5, 0.5], ["Br", "4i", 0.2465, 0, 0.7512], ["Br", "8j", 0.2473, 0.1685, 0.2475]], "relaxed_in": "r²SCAN+rVV10", "starting_structure": "a calculated one from the Alexandria database"}, "ground_state": {"method": "r²SCAN+rVV10", "program": "dft", "energy_above_hull_meV_per_atom": 5, "magnetic_order": "none"}, "notes_on_the_results": {"notes": ["By Löwdin's projections, Br1's p orbital along the axis of Vzz holds 1.86 electrons, and the two across it 1.92 each on average; Br2's p orbital along the axis of Vzz holds 1.86 electrons, and the two across it 1.92 each on average. These counts move charge from anions to cations, so they compare only between sites with like neighbours, and to about 0.03 electron. In our tests an imbalance of under 0.2 electron followed the gradient poorly.", "Where the asymmetry is near 1, Vzz's sign and axis say little."]}, "run_times": {"this_property": ["r²SCAN+rVV10 single point with electric field gradients (12 atoms, 96 k-points): 14 s on 16 vCPUs (Intel Xeon).", "r²SCAN+rVV10 single point (12 atoms, 96 k-points): 14 s on 16 vCPUs (Intel Xeon).", "Together these used 7.5 vCPU-minutes."]}}